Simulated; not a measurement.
{"formula": "Tl3La2CeTe6", "space_group": "C2/m", "property": "a calculation that gave no result", "of": {"calculation": "the spins' linear response", "settings": {"transition": "Curie", "functional": "r2SCAN"}}, "method": {"name": "the spins' linear response, for the crystal as relaxed in r²SCAN+rVV10", "program": "dft"}, "notes": ["The remaining notes are on the crystal's structure and ground state.", "r²SCAN leaves the 4f electron of trivalent Ce at the Fermi level, which can make an insulator a metal. A partly filled 4f shell has several states in r²SCAN, and a calculation can end in one that is up to 0.1 eV per atom above the lowest.", "r²SCAN+rVV10 can choose the wrong magnetic order, or give one to a crystal that really has none."], "caution": "The crystal's structure or ground state is in some doubt; see the notes after the results.", "structure": {"cell": {"a": 8.001, "b": 13.857, "c": 8.468, "beta": 108.36}, "sites": [["Tl", "2a", 0, 0, 0], ["Tl", "4g", 0, 0.3327, 0], ["La", "4h", 0, 0.1665, 0.5], ["Ce", "2d", 0, 0.5, 0.5], ["Te", "4i", 0.2443, 0, 0.7254], ["Te", "8j", 0.2403, 0.3345, 0.7245]], "relaxed_in": "r²SCAN+rVV10", "starting_structure": "a calculated one from the Alexandria database"}, "ground_state": {"method": "r²SCAN+rVV10", "program": "dft", "energy_above_hull_meV_per_atom": 0, "magnetic_order": "ferromagnetic", "kind_of_order_is_decided_in_this_method": false}, "notes_on_the_results": {"notes": ["The calculation in r²SCAN gave no ordering temperature. In this calculation the order doesn't hold, since some of its spins turn over or die, so there are no values.", "The remaining notes are on the crystal's structure and ground state.", "The magnetic order is undecided, since the lowest states are too close to rank with confidence.", "The magnetic order is in doubt, since the runs that ranked the orders may have filled the orbitals differently.", "Beside the open 4f shell of trivalent Ce, the gap in r²SCAN+rVV10 usually opens at the 4f levels, and one of this size was typically a third of HSE06's in our tests."]}, "run_times": {"this_calculation": ["r²SCAN single point (12 atoms, 32 k-points, spin-polarised, light settings): 11 min on 4 vCPUs (Intel Xeon)."]}}